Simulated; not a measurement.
{"formula": "MnIn2Se3S", "space_group": "P1", "property": "refractive index and optical absorption", "method": {"name": "r²SCAN+rVV10 by independent particles, moved to HSE06's gap, without excitons, local fields, phonons or spin–orbit coupling", "program": "dft", "known_error": "We have no test on magnets, and in our tests on 54 other crystals with direct gaps over 1.2 eV, it missed the refractive index measured below the gap by 3% on average."}, "notes": ["In a magnet one shift for all transitions is crude, and those within an ion's own shell, which colour many such crystals, are missing.", "Spin–orbit coupling, which is left out, may change the gap and this spectrum.", "The onsets share the error of HSE06's gap. In our tests on eight chalcogenides of divalent manganese, HSE06 missed the measured gap by 0.3 eV on average, and was about 1 eV too narrow in the one oxide.", "The remaining notes are on the crystal's structure and ground state.", "Without a U, the gap in r²SCAN+rVV10 of a compound with moments on an open d shell can be several times too narrow.", "r²SCAN+rVV10 can choose the wrong magnetic order, or give one to a crystal that really has none."], "values": {"refractive_index_at_long_wavelengths": 2.51, "electronic_permittivity": 6.29, "refractive_index_at_589_nm": 2.79, "refractive_index_at_589_nm_by_polarisation": {"at 63° from b": 2.72, "at 29° from b": 2.8, "at 32° from c": 2.85}, "birefringence_at_long_wavelengths": 0.052, "birefringence_at_589_nm": 0.132, "abbe_number": null, "onset_of_direct_absorption_at_1_per_μm_eV": 2.22, "onset_above_band_gap_eV": 0.11, "onset_of_direct_absorption_at_10_per_μm_eV": 3.03, "direct_absorption_at_589_nm_per_μm": 0, "efficiency_of_an_ideal_solar_cell_0.5_μm_thick_by_direct_absorption_percent": 17.8}, "structure": {"cell": {"a": 5.716, "b": 5.747, "c": 6.998, "alpha": 65.81, "beta": 66.05, "gamma": 89.72}, "sites": [["Mn", "1a", 0, 0, 0], ["In", "1a", 0.2412, 0.7553, 0.5105], ["In", "1a", 0.4861, 0.5055, 0.0067], ["Se", "1a", 0.0746, 0.1372, 0.2755], ["Se", "1a", 0.6351, 0.6019, 0.2749], ["Se", "1a", 0.8556, 0.3611, 0.7379], ["S", "1a", 0.3727, 0.8924, 0.7531]], "relaxed_in": "r²SCAN+rVV10", "starting_structure": "a calculated one from the Open Quantum Materials Database"}, "ground_state": {"method": "r²SCAN+rVV10", "program": "dft", "energy_above_hull_meV_per_atom": 24, "magnetic_order": "antiferromagnetic"}, "notes_on_the_results": {"notes": ["Every transition is moved up by 0.61 eV, which makes the least direct gap 2.11 eV, as in HSE06. That is also its band gap.", "The transition across r²SCAN+rVV10's least direct gap is allowed: its Kane energy 2|p|²/m is 1.77 eV, as a mean over polarisations.", "Some polarisation reaches 1 per μm at 2.13 eV, and at 2.35 eV all of them do, a spread of 0.22 eV. The first polarisation lies at 23° from c and the last at 46° from a, 88° apart.", "Up to 9 eV, the mean ε₂, smoothed, has a peak of 8.0 at 6.7 eV.", "The mean index rises by 0.2118 from 656 to 486 nm, for an Abbe number of 8.5, which doesn't count, since the crystal absorbs at or near those wavelengths.", "Sunlight (AM1.5G) offers 12.2 mA/cm² above the band gap of 2.11 eV, of which a film 500 nm thick on a mirror, with no reflection at its front, absorbs 10.7. With only the radiative loss of a perfect absorber with that gap, a film's efficiency would be 17.8%."]}, "run_times": {"this_property": ["HSE06 single point with band energies (14 atoms, 24 k-points, bands at 4 k-points, spin-polarised): 89 s on 16 vCPUs (AMD EPYC).", "r²SCAN+rVV10 single point with independent-particle optics, 2 runs (14 atoms, 120 k-points, spin-polarised): 78 s (1 k-point for the optics, 32 empty bands) and 30 min (78 empty bands) on 16 vCPUs (AMD EPYC).", "Together these used 8.8 vCPU-hours."]}}